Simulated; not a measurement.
{"formula": "GdAlO3", "space_group": "Pnma", "property": "relaxed structure and ground state", "method": {"name": "BEEF-vdW", "program": "VASP 6.6.1", "in_general": "The crystal is relaxed with density functional theory in VASP, a plane-wave PAW code, using BEEF-vdW, a nonlocal van der Waals functional that was trained on molecules, solids and surfaces, with spin. DFT starts from a learned potential's guess (PET-MAD or PET-OMat) where that lies near the starting structure, and from the starting structure too where the guess goes far. A few collinear magnetic orders are tried wherever a moment survives, and the relaxation keeps the starting symmetry unless such an order lowers it. All this is at 0 K, for perfectly ordered crystals, without zero-point energy, spin–orbit coupling or a Hubbard U. VASP gives the energies, forces and stresses, and our own optimiser moves the atoms and the cell, with the stress corrected for the finite cutoff."}, "caution": "Some of these results are doubtful; see the notes after them.", "structure": {"cell": {"a": 5.382, "b": 7.53, "c": 5.302}, "sites": [["Gd", "4c", 0.0418, 0.25, 0.4907], ["Al", "4a", 0, 0, 0], ["O", "4c", 0.4829, 0.25, 0.5761], ["O", "8d", 0.2125, 0.5404, 0.713]], "relaxed_in": "BEEF-vdW", "starting_structure": "a measured one from the Crystallography Open Database", "before_relaxation": {"space_group": "Pnma", "cell": {"a": 5.305, "b": 7.449, "c": 5.254}, "sites": [["Gd", "4c", 0.0378, 0.25, 0.4919], ["Al", "4a", 0, 0, 0], ["O", "4c", 0.4861, 0.25, 0.5721], ["O", "8d", 0.215, 0.5382, 0.7153]]}}, "values": {"volume_Å3_per_atom": 10.74, "density_g_per_cm3": 7.18, "formation_energy_eV_per_atom": -3.296, "band_gap_eV": 3.08, "least_direct_gap_eV": 3.08, "magnetic_order": "antiferromagnetic", "net_spin_moment_μB_per_formula_unit": 0.0, "largest_atomic_spin_moment_μB": 6.83}, "measured": ["Measured at 295 K: a = 5.305 Å, b = 7.449 Å and c = 5.254 Å (Acta Crystallographica C, 2004; COD 2014561). The relaxed volume is 3.5% larger. In the measured cell, the relaxed fractional coordinates put every atom within 0.03 Å of its measured place."], "notes_on_the_results": {"notes": ["Relaxed GdAlO₃: space group Pnma, 20 atoms in the primitive cell, 10.74 Å³ per atom, 7.18 g/cm³", "Neighbours: Gd has 10 O (8 at 2.32 to 2.65 and 2 at 3.02 to 3.04 Å) [2 more O at 3.22 Å]. Al has 6 O (4 at 1.93 and 2 at 1.94 Å) [AlO₆ octahedron]. O1 has 2 Al at 1.93 Å (155° apart) and 4 Gd (2 at 2.32 to 2.42 and 2 at 3.02 to 3.04 Å). O2 has 2 Al at 1.93 and 1.94 Å (155° apart) and 3 Gd (1 at 2.35, 1 at 2.53 and 1 at 2.65 Å). The shortest Gd–Al distance is 3.10 Å, Gd–Gd 3.71 Å and Al–Al 3.77 Å.", "Formation energy: −3.296 eV per atom, from hcp Gd (space group P6_3/mmc, antiferromagnetic in BEEF-vdW, unlike the real metal), fcc Al (space group Fm-3m) and O₂ molecules.", "Magnetism: antiferromagnetic, with no net moment. Spins are opposed in all of the Gd–Gd pairs at 3.71 Å and in all at 3.79 Å. The spins form alternating (110) layers, 2.2 Å apart. The pairs that O bridges at over 140° are Gd–O–Gd at 5.12 to 5.38 Å (161 to 166°), all parallel. The moments within atomic spheres, whose radii are about 0.4 of each atom's shortest bond and so grow with it, are Gd ±6.83 μB.", "This is the lowest state found from 14 collinear starts. On the structure relaxed from parallel spins, rougher runs with fewer k-points give the states these energies in meV per Gd, by the share of Gd–Gd pairs that are opposed: all at 3.71 Å, half at 3.79 Å, half at 5.12 Å, all at 5.30 Å and none at 5.38 Å, −3.3; this order (all at 3.71 Å, all at 3.79 Å, none at 5.12 Å, none at 5.30 Å and none at 5.38 Å), −3.0; none at 3.71 Å, half at 3.79 Å, half at 5.12 Å, all at 5.30 Å and none at 5.38 Å, −2.7; all at 3.71 Å, half at 3.79 Å, half at 5.12 Å, none at 5.30 Å and none at 5.38 Å, −2.6; parallel, 0. With the full k-points, and relaxed only where that promised a gain, this state lies 3.0 meV per Gd below parallel spins. This order promised next to none, so its structure is the one to which the parallel start relaxed. The order that is lowest in the list has no final run to set against this one, so the pattern of the opposed spins is in doubt. The list leaves out further states, from −2.6 up.", "Band gap (BEEF-vdW): 3.08 eV, direct, at Γ. The valence bands are as high at the zone-boundary point k = (0.5, 0, 0.5), to within 0.01 eV. The conduction bands are as low at the zone-boundary point k = (0.5, 0, 0), to within 0.01 eV. Here k is in the reciprocal axes of the conventional cell."], "on_the_method": {"caveats": ["This order promised next to none, so its structure is the one to which the parallel start relaxed. The order that is lowest in the list has no final run to set against this one, so the pattern of the opposed spins is in doubt."]}}, "run_times": {"this_calculation": ["VASP, BEEF-vdW single point, 20 runs (spin-polarised): from 57 s (20 atoms, 24 k-points, light settings) to 9.3 min (40 atoms, 16 k-points, light settings) on 32 vCPUs, summing to 80 min.", "The learned potential PET-OMat, finite-difference Hessian to precondition DFT's relaxation (20 atoms): 12 s on 4 vCPUs (AMD EPYC).", "VASP, BEEF-vdW relaxation (20 atoms, 24 k-points, spin-polarised, 3 steps): 2.9 min on 32 vCPUs (Intel Xeon).", "VASP, BEEF-vdW single point with band energies (20 atoms, 96 k-points, bands at 102 k-points, spin-polarised): 12 min on 32 vCPUs (AMD EPYC).", "Together these used 50 vCPU-hours."]}}